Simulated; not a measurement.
{"material": "amorphous SiO₂/largely crystalline HfO₂ with an oxide layer of 75% Ba and 25% Nb", "family": "dipole layers between amorphous silica and largely crystalline hafnia", "design": {"dopant": "Nb", "codopant": "Ba", "share": 75}, "added_cations_1e14_per_cm2": {"Ba": 5.44, "Nb": 1.81}, "method": "Learned potentials made this structure. NEP89 quenched the two films, and PET-MAD relaxed them, and then, with every mass set to 25 u, melted the middle of the stack at 5000 K, held it at 3200 K for 4.5 ps, cooled it to 1400 K in 9 ps and then to 100 K, and relaxed it. r²SCAN at 500 eV (PAW, Γ point, dipole correction) then relaxed it for up to 12 steps, towards 0.12 eV/Å. Atoms tagged 0 stayed where the potentials put them, and those tagged 2 moved as one body. The undoped stacks' and crystalline oxides' values were calculated beforehand in the DFT code, with the same PAW files. A threshold shift is the vacuum step of a blank, which is the same stack with a layer of HfO₂, less this stack's.", "check_against_measurements": "This method missed its check: for six elements, differences between mean shifts were 0.32 V off, where 0.25 was allowed and predicting no change gives 0.44. That supports a large change's direction, and not its size. The other quantities are unchecked. No measured shift was compared for Ba. No measured shift was compared for Nb.", "limits": "There is no silicon channel, gate metal or fixed charge, and the layer was put at the interface by hand. The potentials have no explicit long-range electrostatics. PET-MAD's energies favour large dipoles more than r²SCAN's do, so it probably exaggerates differences between layers. The slab's free faces can set its gap. The melt's height is fixed by an assumed volume for each oxide, which the added thickness mostly repeats.", "note": "This is one small glass. Its step scatters from glass to glass by 0.6 to 1.2 V, depending on the layer, so only the mean of many is a prediction. A state's shares are as the DFT code divides it among the atoms, and another division would give other shares.", "zero_of_the_shifts": "The blank only adds HfO₂ to HfO₂, which should shift nothing, yet its vacuum step lies 0.26 ± 0.05 V from that of the stack with no layer, for an unknown cause. So the zero of these shifts is unsure by about that much, and those from the blank were mostly more negative than the measured ones.", "threshold_shift_of_all_cells_V": {"mean": -1.18, "standard_error": 0.075, "cells": 127, "mean_from_the_stack_with_no_layer": -0.92}, "r2SCAN": {"vacuum_step_hafnia_less_silica_eV": -0.746, "slab_gap_eV": 3.603, "highest_filled_state_shares": {"O": 0.95, "Si": 0.03, "Hf": 0.0, "Ba": 0.01, "Nb": 0.0}, "lowest_empty_state_shares": {"O": 0.33, "Si": 0.0, "Hf": 0.13, "Ba": 0.01, "Nb": 0.52}, "threshold_shift_V": -0.825, "largest_force_left_eV_per_angstrom": 0.097, "dopants": {"Ba": {"effective_coordination_number": 5.23, "oxygen_bond_angstrom": 2.68, "share_of_its_oxygens_on_Si": 0.53, "share_of_its_oxygens_on_Hf": 0.4}, "Nb": {"effective_coordination_number": 4.49, "oxygen_bond_angstrom": 1.91, "share_of_its_oxygens_on_Si": 0.2, "share_of_its_oxygens_on_Hf": 0.6}}, "Si_O_Si_bridges": 45, "oxygens_on_one_Si": 7, "O_O_bonds": 0}, "structure_from_the_learned_potentials": {"cell_angstrom": [10.5, 10.5, 30.0], "elements": "O Si Si O O Si Si O O Si O O O O O O Si Si O O O O O Si O O O O O Si O O Si Si Si O O O O O Si O Si O O Si O Si O O O O O O Si Si Si O Si O Si O O O O O Si Si Si O O O O O O O Hf O O Hf Hf O Hf O Hf O O Hf O O O Hf O O Hf O Hf O O Hf O O O O Hf O O O Hf Hf O O O Hf O Hf O Hf O O O Hf O Hf O Hf O O O Hf O O Hf O O Hf O Hf O O O Hf O O O Ba O O O O O O O Ba O O Ba Nb Ba Ba Ba O Nb", "tags": "0111011010010010000011001111000001011000110100110100011000110100110110001221211212112121121222211112112222122112222121112112211212111221221121221111111111111111111", "positions_angstrom": [[3.617, 1.126, 7.522], [3.34, 0.997, 11.613], [0.273, 7.258, 12.707], [7.391, 0.689, 9.914], [2.63, 7.328, 5.696], [0.203, 1.472, 11.903], [7.164, 3.381, 11.612], [6.095, 4.151, 5.933], [6.429, 4.352, 12.65], [1.507, 3.139, 6.318], [9.418, 0.23, 6.149], [1.379, 7.853, 9.872], [2.141, 4.634, 6.079], [0.182, 6.115, 6.141], [6.172, 3.227, 10.335], [10.441, 2.784, 5.986], [6.279, 2.517, 6.123], [1.749, 6.162, 6.472], [7.219, 9.412, 7.001], [8.988, 1.961, 8.072], [3.405, 10.098, 12.703], [1.628, 0.736, 11.784], [2.459, 2.173, 5.422], [8.832, 9.543, 7.102], [7.087, 1.884, 12.226], [4.148, 8.241, 11.168], [8.644, 4.064, 11.38], [3.897, 8.039, 14.011], [9.32, 8.074, 6.706], [2.61, 7.685, 8.791], [4.846, 8.746, 6.462], [6.202, 2.205, 7.722], [6.778, 5.261, 6.923], [5.757, 5.845, 12.627], [9.443, 6.507, 7.077], [9.866, 1.283, 10.508], [6.819, 9.793, 12.236], [1.699, 2.822, 7.913], [9.465, 6.393, 8.709], [7.808, 2.2, 5.671], [0.066, 6.805, 9.915], [5.902, 6.384, 11.034], [3.26, 8.761, 6.239], [0.044, 5.56, 12.906], [5.09, 1.649, 5.406], [9.194, 1.832, 6.448], [2.904, 1.784, 10.063], [3.357, 8.482, 12.576], [9.324, 9.931, 8.601], [0.454, 5.256, 10.417], [3.969, 6.852, 9.105], [2.619, 8.9, 7.717], [6.53, 4.688, 8.423], [9.913, 7.429, 11.293], [6.517, 0.524, 11.313], [3.077, 2.262, 8.549], [6.088, 8.315, 7.368], [6.265, 6.781, 6.878], [10.187, 4.495, 11.669], [3.609, 2.227, 12.649], [3.602, 1.123, 5.891], [4.926, 0.693, 10.986], [8.343, 5.433, 6.578], [1.749, 6.509, 8.079], [6.334, 6.704, 13.82], [0.523, 3.146, 11.949], [5.746, 3.326, 8.8], [8.888, 0.854, 9.311], [5.131, 7.489, 10.122], [5.972, 8.356, 9.001], [3.092, 10.142, 5.389], [4.138, 3.494, 8.649], [6.501, 9.708, 20.985], [0.274, 7.939, 22.588], [0.323, 9.69, 24.543], [9.616, 5.954, 19.817], [1.689, 9.689, 23.068], [2.601, 6.031, 15.638], [6.638, 2.621, 20.986], [6.938, 2.682, 23.086], [0.042, 7.89, 20.361], [5.526, 0.937, 22.598], [5.147, 9.322, 17.354], [6.508, 8.083, 18.777], [9.53, 4.433, 24.178], [1.201, 8.182, 18.767], [8.382, 9.686, 24.608], [0.361, 4.494, 20.452], [3.26, 9.943, 17.192], [8.049, 4.432, 22.799], [7.62, 4.31, 19.21], [6.938, 6.183, 23.086], [3.124, 9.687, 24.602], [8.384, 6.186, 24.608], [1.689, 2.688, 23.065], [9.359, 9.766, 20.794], [7.871, 6.385, 18.66], [8.376, 6.233, 16.86], [9.001, 8.135, 18.941], [6.941, 9.684, 23.082], [1.394, 9.71, 20.905], [4.014, 8.612, 19.414], [5.568, 2.682, 24.558], [5.522, 4.432, 22.6], [1.688, 6.189, 23.068], [2.804, 7.939, 22.784], [6.023, 10.109, 15.854], [8.052, 7.934, 22.794], [9.528, 7.935, 24.178], [5.824, 4.536, 20.424], [4.847, 7.443, 16.509], [5.524, 7.928, 22.599], [8.382, 2.682, 24.611], [9.53, 0.936, 24.177], [5.568, 6.18, 24.559], [2.396, 9.779, 19.037], [0.272, 4.437, 22.586], [5.426, 1.087, 20.42], [9.591, 2.848, 20.16], [6.097, 0.251, 18.718], [0.325, 2.688, 24.543], [5.274, 3.756, 17.358], [8.832, 0.87, 18.834], [4.271, 4.436, 24.18], [5.567, 9.684, 24.549], [5.364, 7.688, 20.549], [1.358, 6.266, 20.961], [2.806, 0.936, 22.782], [4.358, 6.012, 20.644], [4.271, 7.935, 24.18], [6.915, 6.298, 20.894], [4.189, 5.627, 13.006], [10.468, 0.99, 20.451], [2.802, 4.441, 22.784], [0.324, 6.186, 24.544], [7.855, 9.684, 19.415], [0.277, 0.942, 22.586], [4.272, 0.935, 24.178], [4.612, 3.1, 19.547], [1.53, 2.62, 20.947], [8.055, 0.935, 22.791], [2.631, 2.506, 19.008], [3.125, 2.687, 24.595], [3.125, 6.189, 24.599], [1.194, 0.995, 18.784], [5.376, 1.733, 14.446], [9.65, 3.356, 17.273], [3.525, 2.794, 17.226], [5.074, 4.642, 15.602], [5.593, 5.383, 18.45], [1.837, 7.77, 12.498], [1.564, 4.215, 18.879], [10.233, 7.96, 14.024], [1.314, 10.215, 14.469], [3.542, 0.814, 19.94], [6.871, 2.596, 17.212], [3.012, 4.258, 11.265], [4.283, 6.379, 15.064], [10.392, 5.427, 15.826], [7.636, 8.759, 14.286], [2.954, 6.316, 18.406], [10.056, 0.984, 13.269], [8.433, 2.77, 18.395]]}, "structure_after_r2SCAN": {"cell_angstrom": [10.5, 10.5, 30.0], "elements": "O Si Si O O Si Si O O Si O O O O O O Si Si O O O O O Si O O O O O Si O O Si Si Si O O O O O Si O Si O O Si O Si O O O O O O Si Si Si O Si O Si O O O O O Si Si Si O O O O O O O Hf O O Hf Hf O Hf O Hf O O Hf O O O Hf O O Hf O Hf O O Hf O O O O Hf O O O Hf Hf O O O Hf O Hf O Hf O O O Hf O Hf O Hf O O O Hf O O Hf O O Hf O Hf O O O Hf O O O Ba O O O O O O O Ba O O Ba Nb Ba Ba Ba O Nb", "tags": "0111011010010010000011001111000001011000110100110100011000110100110110001221211212112121121222211112112222122112222121112112211212111221221121221111111111111111111", "positions_angstrom": [[3.617, 1.126, 7.522], [3.313, 1.097, 11.585], [0.252, 7.365, 12.65], [7.371, 0.743, 9.872], [2.63, 7.328, 5.696], [0.135, 1.54, 11.921], [7.141, 3.424, 11.615], [6.095, 4.151, 5.933], [6.379, 4.394, 12.649], [1.507, 3.139, 6.318], [9.418, 0.23, 6.149], [1.366, 7.871, 9.847], [2.141, 4.634, 6.079], [0.182, 6.115, 6.141], [6.167, 3.268, 10.334], [10.441, 2.784, 5.986], [6.279, 2.517, 6.123], [1.749, 6.162, 6.472], [7.219, 9.412, 7.001], [8.988, 1.961, 8.072], [3.381, 10.2, 12.586], [1.582, 0.859, 11.831], [2.459, 2.173, 5.422], [8.832, 9.543, 7.102], [7.081, 1.913, 12.201], [4.105, 8.322, 11.066], [8.604, 4.145, 11.401], [3.884, 8.202, 13.877], [9.32, 8.074, 6.706], [2.61, 7.685, 8.791], [4.846, 8.746, 6.462], [6.202, 2.205, 7.722], [6.778, 5.261, 6.923], [5.747, 5.914, 12.588], [9.443, 6.507, 7.077], [9.847, 1.323, 10.501], [6.786, 9.76, 12.073], [1.699, 2.822, 7.913], [9.465, 6.393, 8.709], [7.808, 2.2, 5.671], [0.046, 6.837, 9.904], [5.908, 6.424, 10.998], [3.26, 8.761, 6.239], [0.029, 5.669, 12.88], [5.09, 1.649, 5.406], [9.194, 1.832, 6.448], [2.852, 1.783, 10.043], [3.312, 8.6, 12.455], [9.324, 9.931, 8.601], [0.427, 5.296, 10.421], [3.969, 6.852, 9.105], [2.619, 8.9, 7.717], [6.53, 4.688, 8.423], [9.875, 7.504, 11.248], [6.489, 0.568, 11.266], [3.077, 2.262, 8.549], [6.088, 8.315, 7.368], [6.265, 6.781, 6.878], [10.15, 4.565, 11.684], [3.585, 2.353, 12.588], [3.602, 1.123, 5.891], [4.912, 0.816, 10.948], [8.343, 5.433, 6.578], [1.749, 6.509, 8.079], [6.313, 6.826, 13.741], [0.457, 3.21, 11.986], [5.746, 3.326, 8.8], [8.881, 0.861, 9.309], [5.122, 7.517, 10.106], [5.972, 8.356, 9.001], [3.092, 10.142, 5.389], [4.138, 3.494, 8.649], [6.396, 10.154, 20.671], [0.162, 8.397, 22.26], [0.211, 10.148, 24.215], [9.512, 6.37, 19.442], [1.577, 10.146, 22.74], [2.584, 6.234, 15.507], [6.541, 3.059, 20.647], [6.825, 3.14, 22.759], [-0.074, 8.33, 20.024], [5.414, 1.395, 22.27], [5.053, 9.657, 17.096], [6.406, 8.508, 18.472], [9.417, 4.891, 23.851], [1.092, 8.628, 18.438], [8.269, 10.144, 24.281], [0.24, 4.926, 20.121], [3.158, 10.305, 16.859], [7.937, 4.89, 22.472], [7.507, 4.713, 18.836], [6.825, 6.641, 22.758], [3.012, 10.145, 24.275], [8.271, 6.644, 24.28], [1.576, 3.146, 22.738], [9.241, 10.192, 20.488], [7.754, 6.799, 18.312], [8.294, 6.682, 16.53], [8.89, 8.566, 18.612], [6.829, 10.142, 22.754], [1.278, 10.157, 20.569], [3.91, 9.061, 19.133], [5.455, 3.14, 24.231], [5.41, 4.889, 22.272], [1.575, 6.647, 22.74], [2.691, 8.397, 22.456], [6.018, 10.379, 15.634], [7.94, 8.392, 22.467], [9.415, 8.393, 23.85], [5.734, 4.988, 20.124], [4.769, 7.756, 16.341], [5.411, 8.386, 22.272], [8.27, 3.14, 24.284], [9.418, 1.393, 23.849], [5.456, 6.638, 24.231], [2.302, 10.216, 18.714], [0.16, 4.895, 22.259], [5.315, 1.519, 20.112], [9.48, 3.272, 19.834], [5.982, 0.668, 18.425], [0.213, 3.146, 24.216], [5.197, 4.085, 17.182], [8.766, 1.263, 18.509], [4.158, 4.894, 23.853], [5.455, 10.142, 24.222], [5.276, 8.136, 20.246], [1.233, 6.71, 20.62], [2.694, 1.394, 22.454], [4.272, 6.471, 20.365], [4.159, 8.393, 23.853], [6.828, 6.741, 20.572], [4.163, 5.758, 12.913], [10.366, 1.409, 20.134], [2.69, 4.898, 22.457], [0.211, 6.644, 24.217], [7.755, 10.115, 19.1], [0.165, 1.4, 22.259], [4.16, 1.393, 23.851], [4.467, 3.561, 19.285], [1.416, 3.074, 20.621], [7.942, 1.392, 22.464], [2.511, 2.934, 18.707], [3.013, 3.145, 24.267], [3.013, 6.647, 24.272], [1.095, 1.425, 18.467], [5.377, 2.059, 14.399], [9.54, 3.653, 16.915], [3.457, 3.121, 16.956], [5.085, 4.881, 15.404], [5.486, 5.804, 18.173], [1.806, 7.875, 12.414], [1.416, 4.637, 18.522], [10.232, 8.074, 13.965], [1.334, 10.333, 14.438], [3.435, 1.248, 19.625], [6.76, 2.908, 16.94], [2.97, 4.346, 11.229], [4.267, 6.6, 14.94], [10.417, 5.738, 15.698], [7.646, 8.9, 14.208], [2.847, 6.73, 18.2], [9.954, 1.024, 13.257], [8.337, 3.145, 18.08]]}, "run_times": ["melt and quench of 2 cells with the learned potential PET-MAD, 64 runs (163 atoms): 2,901 to 10,385 s each on 4 vCPUs (AMD EPYC, Intel Xeon).", "r²SCAN relaxation, 127 runs (163 atoms): 127 to 1,508 s each on 16 vCPUs (AMD EPYC, Intel Xeon).", "HSE06 single point, 4 runs (163 atoms): 476 to 915 s each on 16 vCPUs (AMD EPYC, Intel Xeon)."]}